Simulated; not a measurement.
{"formula": "Bi2PoSe2", "space_group": "R3m", "property": "relaxed structure and formation energy", "method": {"name": "r²SCAN+rVV10", "program": "dft", "known_error": "On layered crystals in our tests, it missed measured formation enthalpies by 0.08 eV per atom and volumes by 1.9% on average."}, "notes": ["A learned potential took the relaxation's first steps, and DFT finished it. No distortion of lower symmetry was looked for, except any that an order of spins or orbitals brings, so the crystal may be unstable against one.", "The hull is built from a list of measured and predicted phases of these elements, in the same method. Most of those were relaxed by a learned potential and then loosely by DFT, which in a few left the potential's cell as it was.", "Without spin–orbit coupling, which lowers free atoms of Tl, Pb, Bi and Po, the cohesive energy is too high.", "The density takes Po's mass number as 209.", "A label such as Bi1 counts that element's sites, in the structure's order.", "Rough estimates, from structures that learned potentials relaxed, put some other structures of this formula higher, and DFT didn't calculate them.", "Nearly all the compounds of Po from which the hull is built are copies of like elements' compounds, so a missing competing phase is likelier than usual.", "Polonium has no stable isotope, so this crystal is radioactive.", "Without spin–orbit coupling, the gap in r²SCAN+rVV10 of a compound of Pb, Bi or Po can be far wider than the real one, as it is in PbTe and Bi₂Te₃.", "With spin–orbit coupling a gap in r²SCAN+rVV10 is usually too narrow, so it needn't be nearer the real one than the gap without."], "caution": "Some of these results are doubtful; see the notes after them.", "values": {"formation_energy_eV_per_atom": -0.36, "energy_above_hull_meV_per_atom": 0, "cohesive_energy_eV_per_atom": 2.95, "band_gap_eV": 0.52, "gap_is_direct": true, "least_direct_gap_eV": 0.52, "density_g_per_cm3": 8.33, "volume_Å3_per_atom": 31.3, "magnetic_order": "none", "formation_energy_with_spin_orbit_eV_per_atom": -0.267, "band_gap_with_spin_orbit_eV": 0.0, "states_at_fermi_level_with_spin_orbit_per_eV_per_atom": null, "dimensions_of_bonding": 2, "is_polar": true, "nearest_neighbours_Å": {"Bi–Se": 2.89, "Bi–Po": 3.09}, "neighbours": {"Bi1": "3 Po at 3.09 Å and 3 Se at 3.13 Å", "Bi2": "6 Se (3 at 2.89 and 3 at 3.05 Å) [BiSe₆ octahedron, angles 88 to 95°]", "Po": "3 Bi at 3.09 Å", "Se1": "6 Bi (3 at 3.05 and 3 at 3.13 Å)", "Se2": "3 Bi at 2.89 Å"}, "lowest_mixture_of_other_formulas": [{"formula": "Bi4Po3Se3", "space_group": "Cm", "share_of_atoms": 0.667, "formation_energy_eV_per_atom": -0.315, "structure_is_by_analogy": true}, {"formula": "Bi2Se3", "space_group": "R-3m", "share_of_atoms": 0.333, "formation_energy_eV_per_atom": -0.439, "structure_is_from": "the Materials Project"}], "energy_above_that_mixture_meV_per_atom": -4}, "structure": {"cell": {"a": 4.258, "c": 29.902}, "sites": [["Bi", "3a", 0, 0, 0], ["Bi", "3a", 0, 0, 0.2078], ["Po", "3a", 0, 0, 0.3959], ["Se", "3a", 0, 0, 0.6017], ["Se", "3a", 0, 0, 0.8235]], "relaxed_in": "r²SCAN+rVV10", "before_relaxation": {"source": "a guess, made by putting other elements into another crystal's structure, with its cell estimated from like compounds, by learned potentials and a fit to DFT's volumes", "space_group": "R3m", "cell": {"a": 4.288, "c": 30.924}, "sites": [["Bi", "3a", 0, 0, 0], ["Bi", "3a", 0, 0, 0.2108], ["Po", "3a", 0, 0, 0.3937], ["Se", "3a", 0, 0, 0.604], ["Se", "3a", 0, 0, 0.8285]]}}, "notes_on_the_results": {"notes": ["The values with spin–orbit coupling rest on a further run, with no atom moved. All the others leave it out. In our tests on four compounds of Pb, formation energies lay 0.12 eV per atom below measured enthalpies on average without the coupling, and 0.03 below with it. Its states at the Fermi level have no value with spin–orbit coupling, since the mesh of k-points doesn't resolve so few.", "With a gap as narrow as this crystal's, r²SCAN+rVV10 can put the wrong valley lowest, as it does in Ge.", "Through its 3 Se, Bi1 shares edges with 3 Bi, and corners with 9 Bi (Bi–Se–Bi 86 to 178°). Through its 6 Se, Bi2 shares edges with 9 Bi, and corners with 3 Bi (Bi–Se–Bi 178°). That count leaves out Po.", "The strongest bonds, judged by their lengths, form layers, and the shortest contact between those is Po–Se at 3.74 Å.", "The formation energy is relative to rhombohedral Bi, simple cubic Po and trigonal Se.", "The relaxed crystal is itself among the listed phases, one built by analogy with a form of Bi₂TeSe₂.", "No moments survive from a start with parallel spins.", "The band gap is direct, at Γ.", "With spin–orbit coupling it has no gap, as the valence and conduction bands touch."]}, "run_times": {"relaxation_and_ground_state": ["The learned potential PET-MAD, first guess at the structure, which DFT may not use (5 atoms): 11 s on 4 vCPUs (AMD EPYC).", "r²SCAN+rVV10 single point, 2 runs (5 atoms): 31 s (100 k-points) and 66 s (64 k-points, spin-polarised) on 4 vCPUs (Intel Xeon).", "r²SCAN+rVV10 relaxation (5 atoms, 121 k-points, 13 steps): 3.2 min on 4 vCPUs (Intel Xeon).", "r²SCAN+rVV10 relaxation (5 atoms, 338 k-points, 8 steps): 1.8 min on 16 vCPUs (Intel Xeon).", "r²SCAN+rVV10 single point with band energies, 2 runs (5 atoms, 200 k-points): 22 s (bands at 3 k-points) and 41 s (bands at 88 k-points) on 4 vCPUs (Intel Xeon).", "r²SCAN+rVV10+SOC single point with band energies (5 atoms, 100 k-points, bands at 9 k-points): 1.9 min on 4 vCPUs (Intel Xeon).", "r²SCAN+rVV10+SOC single point with band energies (5 atoms, 100 k-points, with a search for the band edges over many further k-points): 2.2 min on 16 vCPUs (Intel Xeon).", "r²SCAN+rVV10+SOC single point with density of states (5 atoms, 121 k-points, 968-point k-mesh for the density of states): 1.7 min on 16 vCPUs (Intel Xeon).", "Together these used 2.0 vCPU-hours."]}}